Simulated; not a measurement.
{"fragment": "H2", "formula": "H2", "covered_by": "Si*, 16 in the cell, or 13.7 a nm²", "face": "CoSi(100)", "about": "Part of a network of reactions for the thermal atomic layer deposition of CoSi on itself. The slab was cut from the crystal at rev-vdW-DF2's lattice (a = 4.419 Å), and is 7.5 Å thick, with its lowest 50% of atoms held and Co and Si outermost. In rev-vdW-DF2 it had the lowest surface energy, by only 1 to 3%, of 29 endings of 6 low-index faces that aren't polar, each in its smallest cell, at chemical potentials midway between those of the film's equilibria with its two neighbouring solids. In rev-vdW-DF2's tests of this slab with Cl, CO and an adatom, a finer k-mesh than the energies' moved an energy of adsorption by up to 0.008 eV (0.5%), a wider cell (where the site was the same) by 0.005 eV (0.3%), and more held layers by 0.01 eV (0.7%), where the percentages are of those energies' mean size. The clean slab has no moment in rev-vdW-DF2, but r²SCAN+rVV10 has a magnetic state that is 20 meV an atom lower, which isn't used.", "method": "Plane-wave PAW DFT in our DFT code. rev-vdW-DF2 made the structures and vibrations, from starts that learned potentials proposed, and r²SCAN+rVV10, optB88-vdW and RPBE are single points on those structures. optB88-vdW is close kin to rev-vdW-DF2, so their agreement shows little. RPBE has no dispersion, so it binds large fragments too weakly, to the slab and to each other. A star marks what is adsorbed. Energies are electronic, with no zero-point energy unless they say so. PET-MAD ran with D3 dispersion. The slab is Co48Si48, with its lowest 48 atoms held, in a cell of 1.17 nm² by 25 Å, with a dipole correction. Its k-mesh is 2×2 shifted for structures and 3×3 for energies, which are extrapolated from a Gaussian smearing of 0.2 eV. Each energy had a search for lower electronic states. rev-vdW-DF2's also tested for a magnet, and the other methods have spin only where it found one. In a bond or a structure the slab's atoms are marked (s) and the layer's (l), and z is from the slab's highest atom under the layer alone. Atoms count as bonded within 1.22 times the sum of their covalent radii plus 0.1 Å, and hollows of different stacking aren't told apart. Wavenumbers are with the slab held still, so by the reduced mass the stretch of a bond to one of its atoms is too low, by up to about half where that atom is much the lighter. The layer is held still too, so the stretch of a heavy atom's bond to one of its light atoms can be several times too low. The layer serves as the surface. Its atoms stay near their places in the lowest arrangement found in which all touch the slab, and none of the slab's moves by over about 1.8 Å. Each energy is taken against that layer alone. Whatever the equation names is added to the whole layer. Whether such a layer would form, or last at a process's temperature, isn't tested here.", "the_layer_alone_in_rev-vdW-DF2": {"copies_by_their_bonds": {"Si to 1 Co and 1 Si": 6, "Si to 2 Co and 1 Si": 3, "Si to 1 Co": 2, "Si to 2 Co and 2 Si": 2, "Si to 1 Si": 2, "Si to 2 Co and 3 Si": 1}, "contacts_of_bonding_length_between_copies": {"Si–Si": 22}}, "known_errors": ["Against 9 binding energies of H, O and small molecules on Ru, Rh and Ir, derived from measurements, the mean absolute error was 0.33 eV (29% of the mean size) in rev-vdW-DF2, 0.49 (43%) in r²SCAN+rVV10, 0.33 (29%) in optB88-vdW and 0.29 (25%) in RPBE. In rev-vdW-DF2, all of them were too strong. RPBE's error is mostly that of NH₃ and two alkanes, which it binds too weakly or not at all. In rev-vdW-DF2, 7 differences between them of over 0.2 eV (0.61 on average) were 25% off, and 100% had the right sign. So rev-vdW-DF2 missed our pass mark (0.2 eV and 25%, with differences under 50% off and 85% right in sign). Trends between faces are barely tested. No measured case had a halogen, a precursor or a large ligand, or was on Mo or a compound.", "That check is of clean faces. Among spectators only two values were checked, water's binding among O on Ru and CO's barrier to burning among O on Rh (with 0.44 of a layer, against the measured 0.5), and the mean absolute error was 0.18 eV (20% of the mean size) in rev-vdW-DF2, 0.33 (37%) in r²SCAN+rVV10, 0.18 (21%) in optB88-vdW and 0.27 (30%) in RPBE. These are too few for a pass.", "A lower arrangement may exist. A fragment that is no step's reactant has seldom had such a start.", "Of 161 random states and tops on covered faces, a search twice as long from another seed found one lower by over 0.1 eV for 29 (18%), by 1.12 eV at most, and only a higher one for 25. It found one for 1 of the 2 that had none.", "In 14 random cases with no spin in the narrower cells, VASP's r²SCAN+rVV10 gave the saddles' heights over their two ends within 0.008 eV of this program's on average (1.0% of their mean size), and 0.04 eV at worst."], "search": "The learned potential PET-MAD relaxed 40 starts, and then 16 changes to the lowest. The starts brought the free molecule down onto the layer, so a lower form may lie behind a barrier. Another learned potential relaxed the lowest again, with more starts. DFT relaxed 5 of the proposed structures.", "reaction": "H2(g) → H2*", "its_energy_eV": {"covered": {"rev-vdW-DF2": -0.06, "r²SCAN+rVV10": -0.05, "optB88-vdW": -0.08, "RPBE": 0.02, "range": "0.10 eV, of values near zero (0.03 eV without RPBE)", "signs": "too near zero to tell"}, "clean": {"rev-vdW-DF2": -0.66, "r²SCAN+rVV10": -0.83, "optB88-vdW": -0.59, "RPBE": -0.44}}, "rise_from_the_clean_face_eV": {"rev-vdW-DF2": 0.59, "r²SCAN+rVV10": 0.78, "optB88-vdW": 0.51, "RPBE": 0.45, "range": "0.33 eV, 57% of their mean size (0.27 eV without RPBE)", "signs": "agree"}, "in_rev-vdW-DF2": {"bonded": "no bond to the slab", "bonded_on_the_clean_face": "H to 1 Co (×2)", "bonds_to_the_slab_Å": "none, and the nearest contact is 3.37 Å", "own_bonds_Å": {"H1–H2": 0.75}, "bader_charge_e": -0.01, "bader_charges_e": {"H1": -0.01, "H2": -0.01}, "work_function_eV": {"the_layer_alone": 4.54, "with_it": 4.53}, "wavenumbers_cm-1": "39i 62 106 122 156 4265", "structure_Å": "H1 0.00 0.00 4.84; H2 0.69 0.03 4.54"}, "notes": ["H2* is bound differently on the clean face (H to 1 Co (×2)), so the two faces' values are of unlike states."], "run_times": ["a search for a fragment's layers with the learned potential PET-MAD (120 atoms): 4,148 s on 16 vCPUs (AMD EPYC).", "anneals by molecular dynamics, and relaxations with a learned potential, and not DFT (112 atoms): 157 s on one shared H100.", "relaxations with a learned potential, and not DFT, 2 runs (112 to 114 atoms): 2 to 4 s each on one shared H100.", "rev-vdW-DF2 relaxation of a slab in our DFT code, 9 runs (112 to 114 atoms): 84 to 506 s each on 16 vCPUs (AMD EPYC, Intel Xeon).", "rev-vdW-DF2 single point on a slab in our DFT code, with a search for lower electronic states, 4 runs (112 to 114 atoms): 29 to 1,292 s each on 16 vCPUs (AMD EPYC, Intel Xeon).", "a search for a fragment's poses with the learned potential PET-MAD (114 atoms): 268 s on 16 vCPUs (Intel Xeon).", "r²SCAN+rVV10 single point on a slab in our DFT code, with a search for lower electronic states, 2 runs (112 to 114 atoms): 315 to 573 s each on 16 vCPUs (Intel Xeon).", "optB88-vdW single point on a slab in our DFT code, with a search for lower electronic states, 2 runs (112 to 114 atoms): 82 to 139 s each on 16 vCPUs (Intel Xeon).", "RPBE single point on a slab in our DFT code, with a search for lower electronic states, 2 runs (112 to 114 atoms): 55 to 67 s each on 16 vCPUs (AMD EPYC, Intel Xeon).", "rev-vdW-DF2 force constants of an adsorbate by finite differences in our DFT code (114 atoms): 685 s on 16 vCPUs (Intel Xeon)."]}